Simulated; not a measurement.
{"formula": "Nb14MoGa", "space_group": "P4/mmm", "property": "optical response and colour of a metal", "method": {"name": "r²SCAN", "program": "dft", "known_error": "In our tests on 21 metals, its reflectance near 633 nm missed the measured one by 4 percentage points in the median, but by 19 to 28 in copper, TiN and AuAl₂, and in an earlier test by 38 in VN."}, "notes": ["The spectrum is that of independent particles, without local fields or spin–orbit coupling. The free electrons' damping isn't calculated, but taken as 0.1 eV. The transitions between bands are smeared by 0.1 eV, and their lifetimes, which would smooth peaks and dips, are left out.", "A reflectance is a flat surface's at normal incidence, and the colour is that of its mirror reflection in daylight. They and ε are means over polarisations. The film is free-standing and has that mean ε, and the sunlight is AM1.5G. The sphere is far smaller than the wavelength, and a value for a range is a mean over photon energy.", "The lowest plasmon is taken as the first energy at which ε₁ rises through zero with an ε₂ under 2, or under 5 if that zero is sharp. The strongest peak of energy loss can lie far higher. Over 8 eV ε₁ often grazes zero, so the plasmon can be many eV wide, and another zero could have counted. Its energy hasn't been tested against measurement."], "structure": {"cell": {"a": 6.559, "c": 6.581}, "sites": [["Nb", "1a", 0, 0, 0], ["Nb", "1c", 0.5, 0.5, 0], ["Nb", "2e", 0, 0.5, 0.5], ["Nb", "2f", 0, 0.5, 0], ["Nb", "8r", 0.2461, 0.2461, 0.2521], ["Mo", "1b", 0, 0, 0.5], ["Ga", "1d", 0.5, 0.5, 0.5]], "relaxed_in": "r²SCAN", "starting_structure": "a calculated one from the Alexandria database"}, "values": {"unscreened_plasma_energy_of_free_electrons_eV": 5.48, "polarisation_of_plasmon_and_onset": "none, as they are those of the mean ε", "lowest_plasmon_eV": 11.59, "interband_onset_eV": null, "reflectance_percent": {"450 nm": 56, "550 nm": 59, "633 nm": 66, "650 nm": 67}, "permittivity_at_633_nm": {"ε1": -11, "ε2": 24}, "interband_ε2": {"0.5 eV": 110, "0.75 eV": 77, "1 eV": 52, "1.25 eV": 40, "1.5 eV": 34, "2 eV": 22, "3 eV": 18, "5 eV": 17}, "plasmonic_quality_−ε1/ε2_at_633_nm": 0.46, "colour_CIELAB": {"L*": 82, "a*": 4, "b*": 4, "C*": 6}, "sunlight_absorbed_by_an_opaque_piece_percent": 31, "daylight_through_a_10_nm_film_percent": 20, "width_of_hyperbolic_range_eV": 0.0, "absorption_of_a_small_sphere_in_water_um2_per_um3": {"400 to 700 nm": 13, "700 to 1350 nm": 3.2}, "mean_interband_ε2_from_800_to_2500_nm": 58}, "ground_state": {"method": "r²SCAN", "program": "dft", "energy_above_hull_meV_per_atom": 39, "magnetic_order": "none"}, "notes_on_the_results": {"notes": ["The mean ε₁ first rises through zero at 3.66 eV, but with an ε₂ of 16 that is too damped to count as a plasmon. The lowest zero that is sharp, or has little loss, is the plasmon at 11.59 eV.", "Up to 8 eV, the mean ε₂ of the transitions between bands has a local peak of 20 at 4.6 eV. It is already over 1 at 0.3 eV, the lowest energy that is looked at, so no onset is given. A clear window, in which it stays under 1 just above the plasmon, is looked for only where the plasmon lies under 5 eV.", "The absorption of a small sphere of it in water has no strong, clear peak between 0.5 and 5 eV, but rises to 30 μm² per μm³ by 5 eV. The sphere's plasmon needs ε₁ near −3.5 and a small ε₂.", "From 3.77 eV to 4.18 eV, ε₁ is negative for one polarisation and positive for another. But to count as hyperbolic it has to be larger in size than ε₂ in both, and no such range is 0.05 eV wide. Within that stretch it comes nearest at 3.84 eV, where ε is 0.58 + 16i across c and −0.70 + 18i along c."]}, "run_times": {"this_property": ["r²SCAN single point with independent-particle optics (16 atoms, 200 k-points, 100-point k-mesh for the optics, 269 bands, k·p interpolation between the k-points): 2.9 min on 4 vCPUs (AMD EPYC)."]}}